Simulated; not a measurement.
{"formula": "CaCoSnO4", "space_group": "Imma", "property": "altermagnetism and spin splitting", "method": {"name": "r²SCAN+U (U = 2.3 eV on Co)", "program": "dft", "known_error": "Its classing of a given order agreed with a second analysis for all 137 antiferromagnets in our tests, so it is as sure as the calculated order and structure."}, "notes": ["These values belong to the calculated collinear order, which may well not be the real one, and another order would have others.", "The values leave out spin–orbit coupling.", "The remaining notes are on the crystal's structure and ground state.", "In our tests on oxides, the gap in r²SCAN with a U missed measured ones by 0.5 eV on average, and was about as often too wide as too narrow.", "r²SCAN+U can choose the wrong magnetic order, or give one to a crystal that really has none."], "structure": {"cell": {"a": 6.32, "b": 6.333, "c": 9.224}, "sites": [["Ca", "4e", 0, 0.25, 0.6359], ["Co", "4c", 0.25, 0.25, 0.25], ["Sn", "4a", 0, 0, 0], ["O", "8h", 0, 0.0285, 0.2211], ["O", "8i", 0.2182, 0.25, 0.0076]], "relaxed_in": "r²SCAN+U (U = 2.3 eV on Co)", "starting_structure": "a calculated one from the Alexandria database"}, "values": {"is_altermagnet": false, "largest_spin_moment_within_a_sphere_μB": 2.63, "best_other_order_less_best_altermagnet_meV_per_magnetic_atom": -2.5}, "ground_state": {"method": "r²SCAN+U", "program": "dft", "energy_above_hull_meV_per_atom": 57, "magnetic_order": "antiferromagnetic"}, "notes_on_the_results": {"notes": ["In the calculated order, spins are opposed in all of the Co–Co pairs at 3.16 Å. The real crystal's pattern can be another.", "It isn't an altermagnet, since a translation takes one spin's atoms to the other's, which makes the two spins' bands the same at every k-point. Of the orders that were searched, the best altermagnet lies 2.5 meV per Co higher. That compares the best order of each sort on the structure and k-points of the search's rougher runs, and so leaves out what each gains by relaxing."]}}